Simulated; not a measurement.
{"formula": "Ba2In2Bi2P", "space_group": "C2/m", "property": "electric field gradients and quadrupole couplings", "method": {"name": "r²SCAN+rVV10", "program": "dft", "known_error": "In our tests on 74 crystals, 83 quadrupole couplings of various elements lay typically 10% from the measured ones, and within 25% four times in five, though small ones can be far off."}, "notes": ["The gradients are for atoms at rest. Vzz is the tensor's principal value of largest size. A coupling is the size of eQVzz/h, for the isotope's tabulated quadrupole moment Q (Stone, IAEA, INDC(NDS)-0833, 2021, and for Bi arXiv:2503.19488). The gradients are calculated with harder PAW data than usual, which can change the gradients at elements other than Bi by about a tenth.", "Spin–orbit coupling is left out, which can move the gradients at and beside In and Bi. In our tests it moved some heavy elements' by next to nothing, and Bi's in Bi₂Se₃ by over half."], "caution": "Some of these results are doubtful; see the notes after them.", "structure": {"cell": {"a": 13.07, "b": 4.347, "c": 8.596, "beta": 110.59}, "sites": [["Ba", "4i", 0.4966, 0, 0.7342], ["In", "4i", 0.2117, 0, 0.0999], ["Bi", "4i", 0.2108, 0, 0.6163], ["P", "2a", 0, 0, 0]], "relaxed_in": "r²SCAN+rVV10", "starting_structure": "a calculated one from the Alexandria database"}, "values": {"sites": {"Ba": {"Vzz_1e21_V_per_m2": 2.7, "asymmetry": 0.33, "isotope": "137Ba", "quadrupole_coupling_size_MHz": 15.4, "highest_NQR_line_MHz": 7.86}, "In": {"Vzz_1e21_V_per_m2": -4.52, "asymmetry": 0.22, "isotope": "115In", "quadrupole_coupling_size_MHz": 84.5, "highest_NQR_line_MHz": 14.0}, "Bi": {"Vzz_1e21_V_per_m2": -82.9, "asymmetry": 0.17, "Vzz_axis": "towards a neighbouring Ba", "isotope": "209Bi", "quadrupole_coupling_size_MHz": 845, "highest_NQR_line_MHz": 141}, "P": {"Vzz_1e21_V_per_m2": 8.34, "asymmetry": 0.05}}}, "ground_state": {"method": "r²SCAN+rVV10", "program": "dft", "energy_above_hull_meV_per_atom": 65, "magnetic_order": "none"}, "notes_on_the_results": {"notes": ["By Löwdin's projections, Bi's p orbital along the axis of Vzz holds 1.37 electrons, and the two across it 0.99 each on average. These counts move charge from anions to cations, so they compare only between sites with like neighbours, and to about 0.03 electron. In our tests such counts followed large changes of a gradient, but not always those of about 10%.", "At Ba, In and P, a coarser mesh of k-points may change the gradient by up to a quarter, or by 0.04 × 10²¹ V/m² where it is small."]}, "run_times": {"this_property": ["r²SCAN+rVV10 single point with electric field gradients, 2 runs (7 atoms, 800 eV cutoff): 84 s (972 k-points) and 1.8 min (1,920 k-points) on 16 vCPUs (Intel Xeon).", "r²SCAN+rVV10 single point (7 atoms, 432 k-points): 24 s on 16 vCPUs (Intel Xeon).", "Together these used 57 vCPU-minutes."]}}